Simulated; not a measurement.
{"formula": "K2TlCu3F12", "space_group": "C2/m", "property": "band gap", "method": {"name": "HSE06, without phonons or spin–orbit coupling", "program": "dft", "known_error": "In our tests HSE06 left no gap in two magnets that are measured to have one of about 1 eV or more."}, "notes": ["The calculation keeps the crystal's symmetry, so it could miss a gap that needs orbitals or charges to order, or atoms to pair.", "The remaining notes are on the crystal's structure and ground state.", "Without a U, r²SCAN can turn an insulating oxide or halide with moments into a metal.", "r²SCAN can give a metal moments that are too large, or that the real one lacks, and can choose the wrong order."], "caution": "The crystal's structure or ground state is in some doubt; see the notes after the results.", "values": {"band_gap_eV": 0.0}, "structure": {"cell": {"a": 12.151, "b": 7.286, "c": 7.627, "beta": 128.05}, "sites": [["K", "4i", 0.3702, 0, 0.6898], ["Tl", "2a", 0, 0, 0], ["Cu", "2c", 0, 0, 0.5], ["Cu", "4e", 0.25, 0.25, 0], ["F", "4i", 0.1139, 0, 0.3373], ["F", "4i", 0.2351, 0, 0.0843], ["F", "8j", 0.0869, 0.2857, 0.9689], ["F", "8j", 0.1373, 0.1804, 0.6833]], "relaxed_in": "r²SCAN", "starting_structure": "a calculated one from the Alexandria database"}, "ground_state": {"method": "r²SCAN", "program": "dft", "energy_above_hull_meV_per_atom": 29, "band_gap_eV": 0.0, "band_gap_with_spin_orbit_eV": 0.0, "magnetic_order": "antiferromagnetic", "kind_of_order_is_decided_in_this_method": false}, "notes_on_the_results": {"notes": ["The bands touch, cross or nearly do, so any gap is under 0.05 eV.", "The band edges aren't followed once the gap has closed, so how far the bands overlap or have crossed is unknown.", "The remaining notes are on the crystal's structure and ground state.", "The crystal's relaxation began in space group R-3m with 18 atoms in the primitive cell, and didn't keep that symmetry.", "The magnetic order is undecided, since the lowest states are too close to rank with confidence."]}, "run_times": {"this_property": ["HSE06 single point with band energies, 4 runs (36 atoms, 36 k-points, spin-polarised): from 2.9 min (bands at 8 k-points) to 3.7 min (bands at 5 k-points) on 32 vCPUs (Intel Xeon), summing to 13 min.", "PBEsol+U single point, 2 runs (36 atoms, 4 k-points, spin-polarised): 17 to 30 s each on 4 vCPUs (Intel Xeon).", "PBEsol+U search for the lowest filling of the orbitals (36 atoms, 4 k-points, spin-polarised, light settings): 44 s on 4 vCPUs (Intel Xeon).", "Together these used 7.1 vCPU-hours."]}}